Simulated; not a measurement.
{"formula": "Mn3Zn", "space_group": "P4/mmm", "property": "magnetic moments under pressure", "method": {"name": "r²SCAN, from cells of slightly less and more volume with the shape and atoms relaxed, at 0 K", "program": "dft", "known_error": "In our tests of r²SCAN on three strongly magnetic metals, the net moment's fall with pressure was within 12% of the measured one in two of them, but three times too small in YFe₂, and in 29 crystals whose d ln m/d ln V was 1 or more, another meta-GGA found no magnetic order in half, and typically differed by a factor of two in the rest."}, "notes": ["r²SCAN can give V, Cr or Mn moments that are too large, or that the real metal lacks, and may then make it far too soft. In one test, on ten metals in which a third or more of the atoms were of those elements and had at least 1 μB, three bulk moduli were 24 to 43% below the measured ones, and the rest within 18%.", "The remaining notes are on the crystal's structure and ground state.", "r²SCAN can give a metal moments that are too large, or that the real one lacks, and can choose the wrong order.", "r²SCAN's large moments on Mn made several metals' volumes over 5% too large in our tests."], "caution": "The crystal's structure or ground state is in some doubt; see the notes after the results.", "values": {"log_moment_slope_with_log_volume": 0.59, "hydrostatic_bulk_modulus_GPa": 85.2}, "structure": {"cell": {"a": 3.094, "c": 6.058}, "sites": [["Mn", "1a", 0, 0, 0], ["Mn", "2h", 0.5, 0.5, 0.2509], ["Zn", "1b", 0, 0, 0.5]], "relaxed_in": "r²SCAN", "starting_structure": "a calculated one from the Alexandria database"}, "ground_state": {"method": "r²SCAN", "program": "dft", "energy_above_hull_meV_per_atom": 5, "magnetic_order": "ferrimagnetic"}, "notes_on_the_results": {"notes": ["With 2% less and more volume (steps of 0.02 in ln V), and the shape and atoms relaxed, in the same magnetic order, the pressure changes by +1.78 and −1.63 GPa, which is a bulk modulus of 85.2 GPa. Each 1% of volume changes a by 0.31% and c by 0.37%.", "The integral of the spin density's size, which is 3.04 μB per atom, changes by −1.21% when squeezed and by +1.16% when stretched, so d ln m/d ln V is 0.59. The net moment changes by −0.025 and +0.025 μB per formula unit.", "The remaining notes are on the crystal's structure and ground state.", "The crystal's relaxation moved far from the starting structure."]}, "run_times": {"this_property": ["r²SCAN relaxation in a fixed cell, 5 runs (4 atoms, 3,584 k-points, spin-polarised): from 11 s (1 step) to 40 s (3 steps) on 16 vCPUs (Intel Xeon), summing to 98 s."]}}